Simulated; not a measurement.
{"formula": "Tl6Se2S", "space_group": "C2/m", "property": "band gap", "method": {"name": "HSE06, without phonons or spin–orbit coupling, but for the values that name the coupling", "program": "dft", "known_error": "In our tests on 27 semiconductors to which it gave under 1 eV, HSE06 missed the measured gap by 0.2 eV on average."}, "notes": ["HSE06's band edges were sought on its k-mesh, at points where the ground state's bands lie at or near their edges, and where its own levels pointed to a narrower gap. So a place that symmetry doesn't fix is usually taken from those bands, and is only rough.", "The change that spin–orbit coupling makes to the gap is from HSE06 made self-consistent with it.", "In our tests on 16 gaps under 4 eV, HSE06 with the coupling was 0.2 eV narrower than measured on average, and it can be 1 eV narrower in an ionic crystal.", "Coordinates of k are in the reciprocal axes of the conventional cell."], "values": {"band_gap_eV": 0.72, "gap_type": "indirect", "valence_top_at": "near k = (0.15, 0, −0.21)", "conduction_bottom_at": "zone-boundary point k = (0.5, 0.5, 0)", "least_direct_gap_eV": 1.04, "least_direct_gap_at": "near k = (0.06, 0, −0.12)", "band_gap_with_spin_orbit_eV": 0.59, "least_direct_gap_with_spin_orbit_eV": 0.86}, "structure": {"cell": {"a": 13.299, "b": 4.384, "c": 9.448, "beta": 99.51}, "sites": [["Tl", "4i", 0.0498, 0, 0.3056], ["Tl", "4i", 0.3569, 0, 0.3978], ["Tl", "4i", 0.3534, 0, 0.0214], ["Se", "4i", 0.2909, 0, 0.6996], ["S", "2a", 0, 0, 0]], "relaxed_in": "r²SCAN+rVV10", "starting_structure": "a calculated one from the Alexandria database"}, "ground_state": {"method": "r²SCAN+rVV10", "program": "dft", "energy_above_hull_meV_per_atom": 3, "band_gap_eV": 0.58, "band_gap_with_spin_orbit_eV": 0.45, "magnetic_order": "none"}, "run_times": {"this_property": ["HSE06 single point with band energies, 2 runs (9 atoms): 19 s (16 k-points, bands at 3 k-points) and 21 s (60 k-points, bands at 6 k-points) on 16 vCPUs.", "HSE06+SOC single point with band energies (9 atoms, 16 k-points, bands at 3 k-points): 2.4 min on 16 vCPUs (Intel Xeon).", "Together these used 49 vCPU-minutes."]}}